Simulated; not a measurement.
{"formula": "PtCu6Au", "space_group": "P4/mmm", "property": "Mössbauer parameters", "of": {"nucleus": "197Au"}, "method": {"name": "r²SCAN", "program": "our DFT code", "known_error": "Those of linear gold(I) were 11 to 38% too small, and those of square-planar gold(III) up to 1.9 mm/s off, most of all where the measured one is near zero."}, "notes": ["Spin–orbit coupling is left out, which can move the gradients at and beside Pt and Au. In our tests it moved some heavy elements' by next to nothing, and Bi's in Bi₂Se₃ by over half.", "The line was fitted to shifts from −1.47 to +2.45 mm/s, so one outside that range may be further off."], "values": {"sites": {"Au": {"isomer_shift_mm_per_s": null, "quadrupole_splitting_mm_per_s": -0.08, "Vzz_1e21_V_per_m2": -0.74, "asymmetry": 0, "Vzz_axis": "along c"}}}, "structure": {"cell": {"a": 3.714, "c": 7.39}, "sites": [["Pt", "1a", 0, 0, 0], ["Cu", "1c", 0.5, 0.5, 0], ["Cu", "1d", 0.5, 0.5, 0.5], ["Cu", "4i", 0, 0.5, 0.2456], ["Au", "1b", 0, 0, 0.5]], "relaxed_in": "r²SCAN", "starting_structure": "a calculated one from the Alexandria database"}, "ground_state": {"method": "r²SCAN", "program": "our DFT code", "energy_above_hull_meV_per_atom": 0, "magnetic_order": "none"}, "repeats": [{"of": "a Mössbauer calculation", "report": ["Where the record gives no value, any figure that this repeat has for it isn't a value either.", "Mössbauer parameters of ¹⁹⁷Au, by VASP in r²SCAN, for the crystal at rest and without moments. Every atom is held where it was in our DFT code's calculation of the quadrupole splitting.", "Au: quadrupole splitting −0.07 mm/s, from Vzz = −0.68 along c and η = 0 (a coarser mesh of k-points changes it by 0.02 mm/s).", "The isomer shift isn't repeated, since VASP gives no density at a nucleus.", "Vzz is in 10²¹ V/m², and the splitting is for Q = +547 mb.", "Spin–orbit coupling is left out, which can move the gradients at and beside Pt and Au.", "The number of sites follows from the structure, which the repeat holds, so it isn't checked.", "In our repeats of about 150 crystals, VASP's gradients of over 10²¹ V/m² at Os to Hg differed in size from those of our DFT code by a median 19%, and were the larger four times in five."]}], "notes_on_the_results": {"notes": ["The parameters are for atoms at rest. Velocities are for the γ ray of 77.3 keV. The splitting has the sign of eQVzz, for the ground level's tabulated quadrupole moment Q of +547 mb (Stone, IAEA, INDC(NDS)-0833, 2021).", "At Au the isomer shift comes out as +2.51 mm/s.", "At Au, a coarser mesh of k-points changes the quadrupole splitting by 0.02 mm/s.", "By Löwdin's projections in our DFT code, Au's d orbitals hold 9.73 electrons, and dxy + dx²−y² − (dxz + dyz)/2 − dz² is 0.00, with z along the axis of Vzz. These counts move charge from anions to cations, so they compare only between sites with like neighbours, and to about 0.03 electron. A positive imbalance makes Vzz more positive, but uneven p orbitals, which aren't counted, often outweigh it.", "The isomer shift is against a source in Pt, from the density at the nucleus by a straight line that is fitted to the measured shifts of 12 sites. It misses those by nearly a fifth of their range, so the shift isn't given as a value."]}, "run_times": {"this_property": ["Our DFT code, r²SCAN single point with electric field gradients (8 atoms, 3,872 k-points): 48 s on 4 vCPUs (Intel Xeon).", "Our DFT code, r²SCAN single point with electric field gradients on a coarser k-mesh as a check (8 atoms, 1,728 k-points): 70 s on 4 vCPUs (Intel Xeon).", "Our DFT code, r²SCAN single point (8 atoms, 968 k-points): 33 s on 4 vCPUs (AMD EPYC).", "Together these used 10 vCPU-minutes."]}}